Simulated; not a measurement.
{"formula": "SrSi7P10", "space_group": "P1", "property": "point defect", "of": {"defect": "P on Si's site", "site": ["Si", "1a", 0.6662, 0.3803, 0.1713]}, "method": {"name": "HSE06 supercell at one k-point, with the atoms held where r²SCAN left them after a search in PBEsol, and corrected for its size", "program": "VASP 6.6.1, with our DFT code for the band gap and the permittivities, and pydefect 0.10.1 for the correction", "known_error": "This sort of defect wasn't checked systematically, but donors' levels deeper than 0.1 eV were 0.3 eV from measured ones on average, and anion vacancies' 0.5 eV."}, "notes": ["Charges from +1 to −1 were calculated, in a supercell of 54 atoms whose images lie 9.5 Å apart. There, at one mean-value k-point, away from Γ, VASP relaxed eleven defect structures with PBEsol, and then, with r²SCAN, the best at each charge that the defect held. A relaxation stops, often at its first step in the second functional, once it is predicted to gain under 4 meV more in the first or 8 meV in the second, and that gain is counted. One that runs out of steps may have up to 50 meV left. The size correction (after Kumagai and Oba) uses a static permittivity of 14.8 to 19.0 by axis. Of three sites it is on the one that is lowest at a charge of +1, by 0.10 and 0.25 eV in PBEsol. Its other charges were started only there, and on another site its levels may differ. Of the seven sites that Si has, only three were calculated.", "Only the nearest neighbours are listed, so longer bonds may be left out."], "structure": {"cell": {"a": 6.185, "b": 8.095, "c": 8.193, "alpha": 106.77, "beta": 99.14, "gamma": 105.19}, "sites": [["Sr", "1a", -0.0001, 0.0031, 0.0009], ["Si", "1a", 0.0431, 0.8233, 0.4481], ["Si", "1a", 0.2342, 0.5837, 0.0865], ["Si", "1a", 0.4197, 0.2963, 0.7406], ["Si", "1a", 0.4875, 0.6384, 0.5226], ["Si", "1a", 0.5702, 0.0096, 0.363], ["Si", "1a", 0.6662, 0.3803, 0.1713], ["Si", "1a", 0.9501, 0.4617, 0.6196], ["P", "1a", 0.1027, 0.3513, 0.8182], ["P", "1a", 0.2136, 0.7252, 0.6468], ["P", "1a", 0.28, 0.092, 0.4569], ["P", "1a", 0.3508, 0.4269, 0.2509], ["P", "1a", 0.443, 0.8462, 0.081], ["P", "1a", 0.5452, 0.1608, 0.9139], ["P", "1a", 0.6722, 0.5546, 0.7285], ["P", "1a", 0.7579, 0.9046, 0.5586], ["P", "1a", 0.8392, 0.2518, 0.3473], ["P", "1a", 0.9161, 0.6389, 0.1644]], "relaxed_in": "r²SCAN", "starting_structure": "a calculated one from the Open Quantum Materials Database"}, "values": {"host_band_gap_eV": 1.36, "stable_charges": [1, -1], "further_charges_may_be_stable": true, "transition_levels": [{"charges": "+1/-1", "above_valence_band_eV": 1.18, "below_conduction_band_eV": 0.19}]}, "ground_state": {"method": "r²SCAN", "program": "our DFT code", "energy_above_hull_meV_per_atom": 0, "magnetic_order": "none"}, "notes_on_the_results": {"notes": ["VASP then ran HSE06 on three of the defect's structures and on the perfect cell, with the atoms held. Those are the states that were stable in r²SCAN or might become so, and the hybrid hasn't tested any other charge. The valence-band top is the perfect cell's highest level, moved by r²SCAN's step from its k-point to the true top, and the gap of 1.4 eV is HSE06's by our DFT code.", "As the Fermi level rises through the gap, the defect's charge goes from +1 to −1. (+1/−1) lies 1.18 eV above the valence-band top and 0.19 eV below the conduction-band bottom. It takes more than one electron at once, but there the charge 0 lies 0.01 eV higher, so near that a negative U isn't shown.", "Counting from the valence-band top, the study from r²SCAN's energies, in the same gap, has (+1/−1) at 1.15 eV.", "At a charge of +1, it has 4 P at 2.14 to 2.25 Å, where Si had 4 P at 2.19 to 2.30 Å. At a charge of −1, it has 4 P at 2.18 to 2.43 Å, where Si had 4 P at 2.19 to 2.30 Å, and lies 0.3 Å off the site.", "The remaining notes are on the crystal's structure and ground state.", "At its size, the gap in r²SCAN is typically 20 to 40% too narrow, by our tests, and can be under half the real one."]}, "run_times": {"this_property": ["Our DFT code, r²SCAN single point (18 atoms, 36 k-points): 31 s on 4 vCPUs (AMD EPYC).", "Our DFT code, HSE06 single point with band energies (18 atoms, 45 k-points, bands at 5 k-points): 3.4 min on 32 vCPUs (AMD EPYC).", "Our DFT code, r²SCAN single point with band energies (18 atoms, 60 k-points, bands at 4 k-points): 13 s on 16 vCPUs (AMD EPYC).", "Our DFT code, r²SCAN DFPT Γ-point phonons, permittivity and Born charges with their ground state (18 atoms, 80 k-points, further k-points of its own for the field's response): 3.3 min on 16 vCPUs (AMD EPYC).", "pydefect, finite-size charge corrections, 12 runs: 2 to 3 s each on 4 vCPUs, summing to 27 s.", "Its runs, timed or not, include those on the perfect crystal, and the semilocal search for the defect's structures."]}}